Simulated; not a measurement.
{"formula": "Ga2Hf5N3", "space_group": "R-3m", "property": "Bader charges", "method": {"name": "r²SCAN, with Bader's analysis of the density", "program": "our DFT code", "known_error": "In our tests on over 100 crystals, our DFT code's and VASP's mean charges of an element differed by 0.01 e in the median, and by about 0.3 e at most, in perchlorates, where our DFT code's match a calculation with all the electrons."}, "notes": ["Sites are numbered by element in the order of the structure's list, and are given only where an element's atoms differ by 0.05 e or more.", "A Bader charge is not an oxidation state: in a salt it's usually smaller, and in an alloy it also counts how the atoms share the space.", "Our own script averages the atoms' charges, and gives any maximum of the density on a bond between two like atoms of a non-metal or metalloid to those atoms.", "Electrons between the atoms, as in an electride, count as an atom's unless the density has a maximum there.", "The values leave out spin–orbit coupling."], "structure": {"cell": {"a": 3.19, "c": 49.683}, "sites": [["Ga", "6c", 0, 0, 0.0967], ["Hf", "3a", 0, 0, 0], ["Hf", "6c", 0, 0, 0.1922], ["Hf", "6c", 0, 0, 0.2806], ["N", "3b", 0, 0, 0.5], ["N", "6c", 0, 0, 0.3591]], "relaxed_in": "r²SCAN", "starting_structure": "a calculated one, made by putting other elements into a structure from the Materials Project or the Crystallography Open Database and relaxing it with the learned potential PET-OMat"}, "values": {"mean_charges_e": {"Ga": -1.1, "Hf": 1.64, "N": -1.99}, "charges_of_unlike_sites_e": {"Hf1": 2.11, "Hf2": 1.55, "Hf3": 1.48}, "mean_basin_volumes_Å3": {"Ga": 21.8, "Hf": 13.3, "N": 11.9}}, "ground_state": {"method": "r²SCAN", "program": "our DFT code", "energy_above_hull_meV_per_atom": 49, "magnetic_order": "none"}, "run_times": {"this_property": ["Our DFT code, r²SCAN single point with Bader charges (10 atoms, 625 k-points): 44 s on 4 vCPUs (AMD EPYC)."]}}